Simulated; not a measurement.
{"fragment": "SiBr3I", "formula": "SiBr3I", "face": "C54-TiSi₂(111)", "about": "Part of a network of reactions for the thermal atomic layer deposition of TiSi2 on itself. The slab was cut from the crystal at rev-vdW-DF2's lattice (a = 4.805, b = 8.267, c = 8.541 Å), and is 6.9 Å thick, with its lowest 42% of atoms held and Si outermost. In rev-vdW-DF2 it had the lowest surface energy of 26 endings of 9 low-index faces that aren't polar, each in its smallest cell, at chemical potentials midway between those of the film's equilibria with its two neighbouring solids. In rev-vdW-DF2's tests of this slab with Cl, CO and an adatom, a finer k-mesh than the energies' moved an energy of adsorption by up to 0.01 eV (1.1%), a wider cell (where the site was the same) by 0.006 eV (0.5%), and more held layers by 0.04 eV (3.5%), where the percentages are of those energies' mean size. The film is taken to be this form of the crystal, though it may grow in another, or be amorphous.", "method": "Plane-wave PAW DFT. rev-vdW-DF2 made the structures and vibrations, from starts that learned potentials proposed, and r²SCAN+rVV10, optB88-vdW and RPBE are single points on those structures. optB88-vdW is close kin to rev-vdW-DF2, so their agreement shows little, and RPBE has no dispersion, so it binds large fragments too weakly. A star marks what is adsorbed. Each fragment is alone in its cell on a clean face, where a film that grows is crowded and rough. Energies are electronic, with no zero-point energy unless they say so. The slab is Ti24Si48, with its lowest 30 atoms held, in a cell of 1.36 nm² by 25 Å, with a dipole correction. Its k-mesh is 2×2 shifted for structures and 3×3 for energies, which are extrapolated from a Gaussian smearing of 0.2 eV. Each energy had a search for lower electronic states. rev-vdW-DF2's also tested for a magnet, and the other methods have spin only where it found one. Free molecules and solids were relaxed in rev-vdW-DF2 too, in cells and meshes of their own, and each method has one cutoff for them and the slab. Atoms count as bonded within 1.22 times the sum of their covalent radii plus 0.1 Å, and hollows of different stacking aren't told apart. Wavenumbers are with the slab held still, so by the reduced mass the stretch of a bond to one of its atoms is too low, by up to about half where that atom is much the lighter.", "search": "The learned potential PET-MAD relaxed 112 starts, which were made by bringing the free molecule down onto the face, so a form that lies behind a barrier isn't among them. It then tried 96 changes to the lowest. Another learned potential relaxed 144 more starts. DFT relaxed 5 of the proposed structures.", "known_errors": ["Against 9 binding energies of H, O and small molecules on Ru, Rh and Ir, derived from measurements, the mean absolute error was 0.33 eV (29% of the mean size) in rev-vdW-DF2, 0.49 (43%) in r²SCAN+rVV10, 0.33 (29%) in optB88-vdW and 0.29 (25%) in RPBE. In rev-vdW-DF2, all of them were too strong. RPBE's error is mostly that of NH₃ and two alkanes, which it binds too weakly or not at all. In rev-vdW-DF2, 7 differences between them of over 0.2 eV (0.61 on average) were 25% off, and 100% had the right sign. So rev-vdW-DF2 missed our pass mark (0.2 eV and 25%, with differences under 50% off and 85% right in sign). Trends between faces are barely tested. No measured case had a halogen, a precursor or a large ligand, or was on Mo or a compound.", "A random 75 early fragments were searched again, about three times as hard and from another seed. In rev-vdW-DF2 that found a state over 0.1 eV lower (3% of a mean formation energy) in 6 of them, by at most 0.8 eV. The larger ones among them had had about 50 to 65 starts on PET-MAD, where later ones have 112."], "adsorption_energy_eV": {"reaction": "SiBr3I(g) → SiBr3I*", "rev-vdW-DF2": -0.54, "r²SCAN+rVV10": -0.51, "optB88-vdW": -0.63, "RPBE": 0.37, "range": "1.00 eV, 195% of their mean size (0.12 eV without RPBE)", "signs": "differ, but only by RPBE's"}, "formation_energy_eV": {"reaction": "3 HBr(g) + SiH4(g) + HI(g) → SiBr3I* + 4 H2(g)", "rev-vdW-DF2": -3.45, "r²SCAN+rVV10": -3.54, "optB88-vdW": -3.62, "RPBE": -2.18, "range": "1.44 eV, 45% of their mean size (0.17 eV without RPBE)", "signs": "agree"}, "desorption": {"about": "Whole, by detailed balance with an ideal gas, assuming that every collision sticks with no barrier, on 15 sites a nm². It may react sooner. The adsorbate's atoms vibrate harmonically on a rigid slab, with imaginary modes and those under 50 cm⁻¹ raised to that, which understates the entropy of what is loosely bound.", "°C": [200, 300, 400], "rev-vdW-DF2_zero_point_change_on_adsorbing_eV": 0.01, "free_energy_of_adsorption_at_10_Pa_eV": {"rev-vdW-DF2": [0.79, 1.05, 1.31], "r²SCAN+rVV10": [0.82, 1.08, 1.34], "optB88-vdW": [0.7, 0.96, 1.22]}, "log10_rate_constant_per_s": {"rev-vdW-DF2": [12.0, 12.8, 13.3], "r²SCAN+rVV10": [12.4, 13.1, 13.6], "optB88-vdW": [11.1, 12.0, 12.7], "range": [1.3, 1.1, 0.9]}, "unbound_at_this_structure_or_too_weakly_bound_for_a_rate_in": ["RPBE"]}, "in_rev-vdW-DF2": {"bonded": "I to 1 Ti", "bonds_to_the_slab_Å": {"I5–Ti(s)": [3.15]}, "own_bonds_Å": {"Br1–Si2": 2.22, "Si2–Br3": 2.23, "Si2–Br4": 2.22, "Si2–I5": 2.54}, "bader_charge_e": -0.09, "bader_charges_e": {"Br1": -0.63, "Si2": 2.07, "Br3": -0.62, "Br4": -0.61, "I5": -0.3}, "work_function_eV": {"clean": 4.68, "with_it": 4.53}, "d_band_centre_of_the_bonded_atoms_when_clean_eV": 1.13, "largest_move_of_a_slab_atom_Å": 0.12, "wavenumbers_cm-1": "10 17 20 26 33 35 71 79 96 110 112 183 379 446 455", "poses_and_their_eV_above_it_on_the_structures_mesh": [["I to 1 Ti", 0.0], ["no bond to the slab", 0.01], ["no bond to the slab", 0.02]], "structure_Å": "Br1 0.00 0.00 2.86; Si2 -2.08 0.17 3.63; Br3 -2.74 2.29 3.52; Br4 -2.17 -0.53 5.73; I5 -3.64 -1.26 2.23; Ti(s) -3.62 -0.90 -0.89"}, "run_times": ["a search for a fragment's poses with the learned potential PET-MAD (77 atoms): 395 s on 16 vCPUs (AMD EPYC).", "relaxations with a learned potential, and not DFT (77 atoms): 15 s on one shared H100.", "rev-vdW-DF2 relaxation of a slab, 6 runs (72 to 77 atoms): 25 to 156 s each on 16 vCPUs (AMD EPYC, Intel Xeon).", "rev-vdW-DF2 single point on a slab, with a search for lower electronic states, 4 runs (72 to 77 atoms): 14 to 1,093 s each on 16 vCPUs (AMD EPYC, Intel Xeon).", "r²SCAN+rVV10 single point on a slab, with a search for lower electronic states, 2 runs (72 to 77 atoms): 85 to 110 s each on 16 vCPUs (AMD EPYC).", "optB88-vdW single point on a slab, with a search for lower electronic states, 2 runs (72 to 77 atoms): 27 to 91 s each on 16 vCPUs (AMD EPYC, Intel Xeon).", "RPBE single point on a slab, with a search for lower electronic states, 2 runs (72 to 77 atoms): 19 to 116 s each on 16 vCPUs (AMD EPYC, Intel Xeon).", "rev-vdW-DF2 force constants of an adsorbate by finite differences in the DFT code (77 atoms): 1,233 s on 16 vCPUs (Intel Xeon)."]}